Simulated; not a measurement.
{"formula": "BaTeO3", "space_group": "P2_1/m", "property": "relaxed structure and formation energy", "method": {"name": "r²SCAN", "program": "dft", "known_error": "On oxides and halides in our tests, it missed measured formation enthalpies by 0.07 eV per atom and volumes by 1% on average. Its competing phases and elements may have used any of our builds. Put on one zero, their energies agreed within 0.13 meV per atom in nine of ten, but about one magnetic run in fifty ended in another state."}, "notes": ["A learned potential took the relaxation's first steps, and DFT finished it. No distortion of lower symmetry was looked for, except any that an order of spins or orbitals brings, so the crystal may be unstable against one.", "The values with spin–orbit coupling rest on a further run, with no atom moved. All the others leave it out.", "The hull is built from a list of measured and predicted phases of these elements, in the same method. Most of those were relaxed by a learned potential and then loosely by DFT, which in a few left the potential's cell as it was.", "A label such as O1 counts that element's sites, in the structure's order.", "The formation energy is relative to bcc Ba, trigonal Te and O₂ molecules.", "The gap in r²SCAN is typically 20 to 30% too narrow, by our tests."], "structure": {"cell": {"a": 4.638, "b": 5.937, "c": 7.102, "beta": 106.33}, "sites": [["Ba", "2e", 0.1608, 0.25, 0.3107], ["Te", "2e", 0.4292, 0.25, 0.8505], ["O", "2e", 0.8453, 0.25, 0.8872], ["O", "4f", 0.3223, 0.0123, 0.672]], "relaxed_in": "r²SCAN", "before_relaxation": {"source": "a measured one from the Crystallography Open Database", "space_group": "P2_1/m", "cell": {"a": 4.633, "b": 5.943, "c": 7.104, "beta": 106.4}, "sites": [["Ba", "2e", 0.1618, 0.25, 0.3112], ["Te", "2e", 0.4296, 0.25, 0.8512], ["O", "2e", 0.843, 0.25, 0.892], ["O", "4f", 0.321, 0.012, 0.674]]}}, "values": {"formation_energy_eV_per_atom": -2.097, "energy_above_hull_meV_per_atom": 0, "cohesive_energy_eV_per_atom": 4.66, "band_gap_eV": 3.15, "gap_is_direct": false, "least_direct_gap_eV": 3.2, "density_g_per_cm3": 5.54, "volume_Å3_per_atom": 18.77, "magnetic_order": "none", "formation_energy_with_spin_orbit_eV_per_atom": -2.087, "band_gap_with_spin_orbit_eV": 3.15, "least_direct_gap_with_spin_orbit_eV": 3.2, "dimensions_of_bonding": 3, "is_polar": false, "nearest_neighbours_Å": {"Te–O": 1.87, "Ba–O": 2.76}, "neighbours": {"Ba": "9 O at 2.76 to 3.28 Å", "Te": "3 O at 1.87 Å [TeO₃ trigonal pyramid]", "O1": "1 Te at 1.87 Å and 3 Ba (1 at 2.95 and 2 at 3.28 Å)", "O2": "1 Te at 1.87 Å and 3 Ba (1 at 2.76, 1 at 2.83 and 1 at 2.84 Å)"}, "lowest_mixture_of_other_formulas": [{"formula": "Ba3Te4O11", "space_group": "P-1", "share_of_atoms": 0.753, "formation_energy_eV_per_atom": -1.95, "structure_is_from": "the Materials Project"}, {"formula": "Ba3TeO6", "space_group": "P-1", "share_of_atoms": 0.233, "formation_energy_eV_per_atom": -2.497, "structure_is_by_analogy": true}, {"formula": "BaTe2", "space_group": "I4/mcm", "share_of_atoms": 0.014, "formation_energy_eV_per_atom": -1.43, "structure_is_from": "the Materials Project"}], "energy_above_that_mixture_meV_per_atom": -27}, "measured": ["Measured at an unlisted temperature: a = 4.633 Å, b = 5.943 Å, c = 7.104 Å and β = 106.40° (Koçak et al., Zeitschrift für anorganische und allgemeine Chemie 453, 93, 1979; COD 1524714). The relaxed volume is the same. In the measured cell, the relaxed fractional coordinates put every atom within 0.04 Å of its measured place.", "The measured optical gap is 3.8 eV, from a Tauc plot for direct transitions, at an unstated temperature, by diffuse reflectance, on a powder, taken here to be of the form with space group P2_1/m (Pullicino et al., Crystal Growth & Design, 2026).", "Measured: smallest direct gap 3.8 eV (powder, diffuse reflectance).", "Measured: volume 18.76 Å³/atom (diffraction)."], "notes_on_the_results": {"notes": ["Through its 9 O, Ba shares edges with 8 Ba and 3 Te, and corners with 2 Ba and 3 Te. Through its 3 O, Te shares edges with 3 Ba, and corners with 3 Ba.", "Another structure of this formula, a measured one (COD 1524715) in space group Pnma, lies 5 meV per atom above the crystal, which counts as a tie, and has nearly the same volume.", "The relaxed crystal is itself among the listed phases, one from the Materials Project, and the Materials Project or the COD lists a sample in its space group.", "No moments survive from a start with parallel spins.", "The band gap is indirect, from a point near k = (0.5, 0.37, −0.5) to a point near k = (0.45, 0, −0.21). The least direct gap lies at the zone-boundary point k = (0.5, 0, 0). Here k is in the reciprocal axes of the conventional cell."]}, "run_times": {"relaxation_and_ground_state": ["r²SCAN single point, 3 runs (10 atoms): from 4 s (36 k-points) to 15 s (192 k-points) on 4 vCPUs, summing to 27 s.", "r²SCAN relaxation (10 atoms, 48 k-points, 5 steps): 32 s on 4 vCPUs (AMD EPYC 7R43).", "r²SCAN single point with band energies, 3 runs (10 atoms, 48 k-points): from 8 s (bands at 70 k-points) to 13 s (bands at 39 k-points) on 4 vCPUs, summing to 34 s.", "r²SCAN+SOC single point with band energies (10 atoms, 36 k-points, bands at 15 k-points): 11 s on 4 vCPUs (AMD EPYC 9R45).", "Together these used 6.9 vCPU-minutes."]}}